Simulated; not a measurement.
{"formula": "Ba2Pd3As", "space_group": "Pmm2", "property": "orbital make-up of the electronic states", "method": {"name": "r²SCAN, with Löwdin's projections of the states", "program": "our DFT code", "known_error": "In our tests on 61 crystals, our DFT code and VASP agreed within 0.05 eV on a centre and 1 point on a share nine times in ten, but another choice of orbitals often changes a share by 10 to 60% of itself, and typically moves a centre by 0.1 eV, or by 0.3 for an early metal's d and 0.7 for a metal's p."}, "notes": ["Our DFT code projects the states on free atoms' orbitals, made orthogonal by Löwdin's method, and our own script averages over energy, so counts and shares are approximate.", "A shell's centre is the mean energy of the middle 80% of its filled states, over all its element's atoms, and its marks are the means around their 10% and 90% points. Its count includes its share of the bonds, so a formally empty shell has one too.", "Energies are from the Fermi level, and states are counted down to −12 eV, or −17 for Ba 5p, As 4s and As 4p. A shell may have gaps between its marks, so its centre is a mean and needn't be a level. Weight in a distant band can pull a mark far out, and the centre too.", "Densities of states are of both spins, and are converged to about 5%, except beside narrow peaks and in dips. Those at the Fermi level are averaged over about 0.1 eV, so beside a steep edge they take in its tail.", "The rest of the states lies in shells that aren't named, such as most elements' outer s, or in no orbital, as between the atoms. Most metals' empty p shells aren't projected on, so their neighbours' counts and shares take in part of that weight.", "The empty d shell of Ba is projected on for the shares, and not for the counts.", "The d shell of Ba is wide enough to take in part of the neighbours' states, so its weight at the Fermi level can be too high.", "These states are calculated without spin–orbit coupling, which would split Ba 5p."], "values": {"filled_shells": {"Ba 5p": {"electrons_per_atom": 6.0, "centre_eV": -13.37, "lower_mark_eV": -13.6, "upper_mark_eV": -12.9}, "Pd 4d": {"electrons_per_atom": 9.5, "centre_eV": -2.52, "lower_mark_eV": -3.8, "upper_mark_eV": -1.2}, "As 4s": {"electrons_per_atom": 1.7, "centre_eV": -10.74, "lower_mark_eV": -11.7, "upper_mark_eV": -6.7}, "As 4p": {"electrons_per_atom": 4.1, "centre_eV": -2.66, "lower_mark_eV": -4.5, "upper_mark_eV": -0.3}}, "states_at_the_fermi_level_per_eV_per_atom": 0.45, "mean_states_per_eV_per_atom_in_ranges_from_the_fermi_level": {"−1.5 to 0 eV": 0.8, "−0.3 to 0 eV": 0.57, "0 to 0.3 eV": 0.36, "0 to 1.5 eV": 0.38}, "shares_at_the_fermi_level_percent": {"Pd 4d": 38, "As 4p": 31, "Ba 5d": 17, "As 4s": 1, "the rest": 12}, "states_at_the_fermi_level_per_eV_per_atom_of_its_element": {"Ba 5d": 0.24, "Pd 4d": 0.34, "As 4s": 0.03, "As 4p": 0.85}}, "structure": {"cell": {"a": 4.347, "b": 4.62, "c": 7.828}, "sites": [["Ba", "1a", 0, 0, 0], ["Ba", "1c", 0.5, 0, 0.4907], ["Pd", "1b", 0, 0.5, 0.3347], ["Pd", "1b", 0, 0.5, 0.672], ["Pd", "1d", 0.5, 0.5, 0.134], ["As", "1d", 0.5, 0.5, 0.8188]], "relaxed_in": "r²SCAN", "starting_structure": "a calculated one from the Alexandria database"}, "ground_state": {"method": "r²SCAN", "program": "our DFT code", "energy_above_hull_meV_per_atom": 96, "magnetic_order": "none"}, "notes_on_the_results": {"notes": ["Within 1.5 eV of the Fermi level the density of states, per eV and atom and averaged over about 0.1 eV, is highest (1.94) at −1.45 eV. Within 1.5 eV of the Fermi level it is lowest (0.26) at −1.15 eV."]}, "run_times": {"this_property": ["Our DFT code, r²SCAN single point with density of states, 2 runs (6 atoms, 320 k-points, 1,890-point k-mesh for the density of states): 29 to 33 s each on 16 vCPUs (AMD EPYC).", "Of these, the runs added for the analysis of the shells (methods run: r²SCAN) used 8.8 vCPU-minutes.", "Of these, the runs added for the analysis of the Fermi level (methods run: r²SCAN) used 7.7 vCPU-minutes.", "A calculation may also rest on runs that weren't added for it."]}}